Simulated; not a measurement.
{"material": "A free film of polar orthorhombic (Pca2₁) Hf0.5Zr0.5O2 with (111) faces, 6 layers of cations thick, at its crystal's own lattice, with 1 × (OH⁻ added on the polarisation's positive face and H⁺ added on its negative one) in the cell, doped with 1 × (1 Sr for Hf and 1 O vacancy) in the cell", "series": ["A free film of Hf0.5Zr0.5O2, 6 layers of cations thick, with 4 in each, at its crystal's own lattice, doped with 1 × (1 Sr for Hf and 1 O vacancy) in the cell. What changes is the phase and its face.", "A free film of a compound in the phase polar orthorhombic (Pca2₁) with (111) faces, 6 layers of cations thick, at its crystal's own lattice, with 1 × (OH⁻ added on the polarisation's positive face and H⁺ added on its negative one) in the cell, doped with 1 × (1 Sr for the host's cation and 1 O vacancy) in the cell. What changes is the compound.", "A free film of polar orthorhombic (Pca2₁) Hf0.5Zr0.5O2 with (111) faces, 6 layers of cations thick, at its crystal's own lattice, with 1 × (OH⁻ added on the polarisation's positive face and H⁺ added on its negative one) in the cell, doped with 1 × (a dopant's neutral group) in the cell. What changes is the dopant."], "method": "Plane-wave PAW DFT in VASP 6.6.1, with static nuclei and a 600 eV cutoff, on a neutral periodic film of Zr12Hf11SrO48H2 with 14 Å of vacuum and a dipole correction. It was cut from the crystal's r²SCAN+rVV10 structure (indexed on a cell of 5.248, 5.039 and 5.061 Å at 90.0°, 90.2° and 90.0°), with a face of 7.142 × 7.275 Å at 60.9°. Hf and Zr fill alternate planes, which cross the film. Energies are on a 1×2 k-mesh that is shifted off Γ. Levels are on a 2×2 one with Γ, which can miss a band's edge, and so are HSE06's energies, as differences from r²SCAN+rVV10's. One-shot HSE06 is HSE06's energy and levels on r²SCAN+rVV10's orbitals, without self-consistency. There is no vibrational energy, substrate or electrode. The cell has 24 cation sites, 4 in each layer, so the dopants aren't dilute. At each depth the learned potential PET-MAD, with an electrostatic term of ours, searched their sites and surroundings, from the undoped film's r²SCAN+rVV10 structure. The dopants stay in the named layers of cations, or for an anion beside them, and anything that only balances their charge may lie about a layer further. The middle is only 2 layers under a face's, so it isn't the bulk. It is both central layers, which dopants may share, so the sign of the vacuum's step there can depend on which the search took. The faces' water and hydroxyls start as in the undoped film. Their protons may move, and their O may be replaced or taken, but they weren't otherwise searched again. A vacancy is the undoped film's site that ends empty, so one at an adsorbed water's or hydroxyl's place means that this has filled the vacancy in the lattice. A dopant may also take a Zr's place, and that Zr then takes a nearby Hf's in its layer. r²SCAN+rVV10 relaxed the lowest few, with every atom free and steps from PET-MAD, and the other functionals' values are single points on the lowest that keeps the phase, or failing that the lowest. For the solution energy the undoped film takes up 1 cation of rock-salt SrO and gives off 1 cation of monoclinic HfO2. By our own mark, a doped film keeps its phase if the bonds of the half of its cations that lie furthest from the dopants are, as vectors, within 0.16 Å of the undoped film's on average.", "known_errors": ["r²SCAN+rVV10's segregation energies, against 4 estimated from annealed surfaces (Y in ZrO2 and Al2O3, Ca in MgO and Mg in Al2O3): 143% off on average (our mark is 50%), and 3 are too large in size; 4 of 4 have the right sign. This missed our marks. Their trends across dopants, and the solution energies, are unchecked.", "The crystals' ionisation energies in HSE06, one-shot or self-consistent, against 9 from photoemission on oxides and GaN: 7% off on average (our mark is 10%), and 3 are too large in size; the changes between them are 71% off (mark 50%), and 24 of 27 go the right way. This missed our marks.", "A search with twice the effort, from another seed, found a lower form, by over 0.05 eV a cell, in 3 of 35 of the dopants' depths that keep their phase. The largest gain was 1.05 eV a cell, or 70% of their mean solution energy.", "With hydrogen on the faces, the levels depend on which of several nearly tied arrangements is lowest. In 33 of our first 94 watered films with several forms, those within 0.1 eV of each other differed by over 0.5 eV in the vacuum's step, and by up to 1.9 eV, or 30% of an ionisation energy.", "In PBEsol, Quantum ESPRESSO's energies for each area differ from VASP's by 1.1% on average, in 82 of our bare films.", "On average over the 306 of our bare Hf0.5Zr0.5O2 films that had both, one-shot HSE06 differs from self-consistent HSE06 by 0.2% in the energy for each area, +0.05 eV (+0.6%) in the ionisation energy and +0.13 eV (+2.4%) in the gap.", "A dopant's own empty level may be further off. One-shot gaps are wider than self-consistent ones by 10% in TiO2, 32% in CeO2, and within 5% of them in our other compounds that had both.", "A doped film often has several nearly tied forms, and which is lowest can change the vacuum's step by 1 eV, or as much as its whole size."], "doubts": ["Some of these results are doubtful; see the notes after them."], "thickness_at_the_crystal's_density_nm": 1.77, "the_polarisation's_positive_face": "bottom", "segregation_energy_eV_per_Sr": {"about": "The film's energy with the dopants there, over that with them in its middle.", "in the top layer": {"r²SCAN+rVV10": -2.459, "r²SCAN": -2.394, "PBEsol": -2.231, "LDA": -2.259, "one-shot HSE06": -2.402, "methods_agree_on_the_sign": "yes"}, "in the bottom layer": {"r²SCAN+rVV10": -2.832, "r²SCAN": -2.79, "PBEsol": -2.601, "LDA": -2.631, "one-shot HSE06": -2.905, "methods_agree_on_the_sign": "yes"}}, "about_the_edges": "Against the vacuum beside each face. The film's own edges are its last filled and first empty levels, wherever in the film they lie.", "the_undoped_film's_own_edges_eV": {"r²SCAN+rVV10": {"top": {"ionisation_energy": 5.94, "electron_affinity": 1.89}, "bottom": {"ionisation_energy": 6.58, "electron_affinity": 2.53}, "gap": 4.06}, "one-shot HSE06": {"top": {"ionisation_energy": 6.71, "electron_affinity": 1.41}, "bottom": {"ionisation_energy": 7.35, "electron_affinity": 2.05}, "gap": 5.3}}, "about_the_sites": "Coordinations are Hoppe's effective ones, with their weighted bond lengths, and charges are Bader's. A vacancy's place is the undoped film's O site that is left over when the others are paired with the doped film's anions. Those often move so that two or more sites share the vacancy, and another of them, a few Å away, could then as well have been given.", "with_the_dopants": {"in the top layer": {"search": "PET-MAD relaxed 893 starts, of which 0 left the phase, and r²SCAN+rVV10 relaxed 3. The others ended +0.09 and +0.12 eV from this one.", "r²SCAN+rVV10_change_in_the_bonds_far_from_them_A": 0.0, "that_change_in_each_layer_from_the_top_A": [0.69, 0.12, 0.03, 0.01, 0.0, 0.0], "solution_energy_eV_per_Sr": {"r²SCAN+rVV10": -1.395, "r²SCAN": -1.375, "PBEsol": -1.358, "LDA": -1.469, "one-shot HSE06": -1.408, "methods_agree_on_the_sign": "yes"}, "change_from_the_undoped_film_in_the_top's_vacuum_over_the_bottom's_eV": {"r²SCAN+rVV10": -0.82, "r²SCAN": -0.82, "PBEsol": -0.76, "LDA": -0.76}, "the_film's_own_edges_eV": {"r²SCAN+rVV10": {"top": {"ionisation_energy": 5.12, "electron_affinity": 1.26}, "bottom": {"ionisation_energy": 6.58, "electron_affinity": 2.72}, "gap": 3.85}, "one-shot HSE06": {"top": {"ionisation_energy": 5.88, "electron_affinity": 0.84}, "bottom": {"ionisation_energy": 7.34, "electron_affinity": 2.3}, "gap": 5.04}}, "r²SCAN+rVV10_sites": [{"what": "Sr", "depth_under_the_top_layer_A": -0.2, "coordination": 6.6, "bond_A": 2.504, "bader_charge_e": 1.64}, {"what": "O vacancy", "depth_under_the_top_layer_A": -1.25, "distances_to_those_before_A": [1.92]}]}, "in the middle": {"search": "PET-MAD relaxed 739 starts, of which 80 left the phase, and r²SCAN+rVV10 relaxed 4. Of PET-MAD's starts, 1 came from the forms that like dopants or hosts take. The others ended -0.04 (out of the phase), +0.28 and +0.32 eV from this one.", "r²SCAN+rVV10_change_in_the_bonds_far_from_them_A": 0.14, "that_change_in_each_layer_from_the_top_A": [0.41, 0.52, 0.64, 0.13, 0.03, 0.02], "solution_energy_eV_per_Sr": {"r²SCAN+rVV10": 1.064, "r²SCAN": 1.019, "PBEsol": 0.873, "LDA": 0.79, "one-shot HSE06": 0.995, "methods_agree_on_the_sign": "yes"}, "change_from_the_undoped_film_in_the_top's_vacuum_over_the_bottom's_eV": {"r²SCAN+rVV10": -1.06, "r²SCAN": -1.06, "PBEsol": -0.99, "LDA": -0.99}, "the_film's_own_edges_eV": {"r²SCAN+rVV10": {"top": {"ionisation_energy": 4.89, "electron_affinity": 1.53}, "bottom": {"ionisation_energy": 6.58, "electron_affinity": 3.22}, "gap": 3.36}, "one-shot HSE06": {"top": {"ionisation_energy": 5.66, "electron_affinity": 1.02}, "bottom": {"ionisation_energy": 7.36, "electron_affinity": 2.71}, "gap": 4.64}}, "r²SCAN+rVV10_sites": [{"what": "Sr", "depth_under_the_top_layer_A": 5.92, "coordination": 7.8, "bond_A": 2.452, "bader_charge_e": 1.59}, {"what": "O vacancy", "depth_under_the_top_layer_A": 5.74, "distances_to_those_before_A": [4.12]}]}, "in the bottom layer": {"search": "PET-MAD relaxed 858 starts, of which 0 left the phase, and r²SCAN+rVV10 relaxed 3. The others ended +0.04 and +0.07 eV from this one.", "r²SCAN+rVV10_change_in_the_bonds_far_from_them_A": 0.0, "that_change_in_each_layer_from_the_top_A": [0.0, 0.0, 0.01, 0.03, 0.11, 0.52], "solution_energy_eV_per_Sr": {"r²SCAN+rVV10": -1.768, "r²SCAN": -1.771, "PBEsol": -1.728, "LDA": -1.841, "one-shot HSE06": -1.91, "methods_agree_on_the_sign": "yes"}, "change_from_the_undoped_film_in_the_top's_vacuum_over_the_bottom's_eV": {"r²SCAN+rVV10": 0.95, "r²SCAN": 0.95, "PBEsol": 0.94, "LDA": 0.96}, "the_film's_own_edges_eV": {"r²SCAN+rVV10": {"top": {"ionisation_energy": 6.29, "electron_affinity": 1.89}, "bottom": {"ionisation_energy": 5.98, "electron_affinity": 1.58}, "gap": 4.39}, "one-shot HSE06": {"top": {"ionisation_energy": 7.03, "electron_affinity": 1.42}, "bottom": {"ionisation_energy": 6.72, "electron_affinity": 1.11}, "gap": 5.62}}, "r²SCAN+rVV10_sites": [{"what": "Sr", "depth_under_the_top_layer_A": 14.98, "coordination": 6.6, "bond_A": 2.508, "bader_charge_e": 1.63}, {"what": "O vacancy", "depth_under_the_top_layer_A": 16.12, "distances_to_those_before_A": [3.43]}]}}, "r²SCAN+rVV10_structure_with_the_dopants_in_the_bottom_layer": {"cell_A": [[7.142, 0.0, 0.0], [3.541, 6.355, 0.0], [0.0, 0.0, 33.3]], "fractional_positions": {"H": "0.6377 0.6325 0.7897; 0.1846 0.8817 0.2103", "O": "0.5953 0.5855 0.7663; 0.0883 0.2907 0.7555; 0.6608 0.1816 0.7490; 0.1479 0.6535 0.7469; 0.4903 0.9631 0.7341; 0.0236 0.0045 0.7108; 0.4840 0.5013 0.7005; 0.8575 0.5925 0.6987; 0.2813 0.2741 0.6757; 0.7505 0.9722 0.6664; 0.3393 0.8627 0.6632; 0.8277 0.3114 0.6593; 0.1512 0.6591 0.6437; 0.6832 0.6807 0.6220; 0.1464 0.1799 0.6128; 0.5279 0.2702 0.6096; 0.9353 0.9575 0.5866; 0.4038 0.6626 0.5786; 0.9997 0.5451 0.5752; 0.4871 0.9956 0.5703; 0.8107 0.3417 0.5550; 0.3444 0.3623 0.5337; 0.8043 0.8598 0.5235; 0.1826 0.9576 0.5212; 0.5931 0.6393 0.4984; 0.0644 0.3447 0.4898; 0.6608 0.2263 0.4865; 0.1468 0.6787 0.4820; 0.4710 0.0248 0.4660; 0.0033 0.0450 0.4445; 0.4632 0.5440 0.4356; 0.8451 0.6366 0.4325; 0.2625 0.3273 0.4096; 0.7249 0.0248 0.4000; 0.3222 0.9045 0.3986; 0.8032 0.3591 0.3937; 0.1249 0.7088 0.3758; 0.6632 0.7173 0.3560; 0.1282 0.2188 0.3499; 0.5090 0.3221 0.3420; 0.9249 0.0261 0.3165; 0.3666 0.7295 0.3136; 0.9778 0.5777 0.3108; 0.4820 0.0337 0.3069; 0.7299 0.4222 0.2714; 0.3297 0.4182 0.2617; 0.7900 0.8842 0.2575; 0.2058 0.8904 0.2385", "Hf": "0.3350 0.3171 0.7325; 0.3381 0.7896 0.7255; 0.0168 0.9944 0.6428; 0.0004 0.4831 0.6413; 0.6768 0.6738 0.5547; 0.6652 0.1611 0.5511; 0.3372 0.3577 0.4666; 0.3229 0.8461 0.4631; 0.9974 0.0392 0.3760; 0.9867 0.5178 0.3746; 0.6281 0.2062 0.2853", "Zr": "0.8275 0.3360 0.7259; 0.8238 0.8658 0.7245; 0.4964 0.5311 0.6376; 0.4833 0.0238 0.6340; 0.1526 0.2185 0.5490; 0.1430 0.7063 0.5461; 0.8135 0.8998 0.4596; 0.8024 0.3885 0.4574; 0.4667 0.5818 0.3723; 0.4581 0.0699 0.3691; 0.6652 0.7166 0.2913; 0.1294 0.7218 0.2812", "Sr": "0.1245 0.2202 0.2772"}}, "notes_on_the_results": {"doubts": ["With the host's own atoms put back, the film with the dopants in the top layer relaxes in PET-MAD to 0.31 eV over the undoped film, so its values probably include a lasting rearrangement of the host or its protons.", "The film with the dopants in the middle is only metastable. Another, in which the bonds far from them change by 0.30 Å, lies 0.04 eV a cell lower in r²SCAN+rVV10. No barrier towards the lower film was calculated, so this one may only rest on a shoulder on the way there.", "With the host's own atoms put back, the film with the dopants in the bottom layer relaxes in PET-MAD to 0.52 eV over the undoped film, so its values probably include a lasting rearrangement of the host or its protons.", "With the dopants in the middle, the bonds of a face's layer change by 0.41 Å, though the film passes our mark, so the values that count from it include that rearrangement.", "The undoped film may have such a lower form too, whether or not its own record has found one, so this doesn't show that the dopants cause it."]}, "run_times": ["a crystal's r²SCAN+rVV10 relaxation in VASP, with steps from PET-MAD, 2 runs (12 atoms): 281 to 473 s each on 16 vCPUs (AMD EPYC, Intel Xeon).", "a search of the faces with the learned potential PET-MAD, 4 runs (72 to 75 atoms): 229 to 532 s each on 16 vCPUs (AMD EPYC, Intel Xeon).", "a film's r²SCAN+rVV10 relaxation in VASP, with steps from PET-MAD, 16 runs (74 to 75 atoms): 620 to 2,388 s each on 16 vCPUs (AMD EPYC, Intel Xeon).", "a search of the dopants' sites with the learned potential PET-MAD, 16 runs (74 atoms): 250 to 852 s each on 32 vCPUs (AMD EPYC, Intel Xeon).", "a film's single points in VASP, in r²SCAN+rVV10, r²SCAN, PBEsol and the LDA, with Bader's charges by critic2, 4 runs (74 to 75 atoms): 1,731 to 2,087 s each on 16 vCPUs (AMD EPYC).", "a film's one-shot HSE06 single point in VASP, after one in r²SCAN+rVV10, 4 runs (74 to 75 atoms): 904 to 1,502 s each on 32 vCPUs (AMD EPYC).", "a crystal's single points in VASP, in r²SCAN+rVV10, r²SCAN, PBEsol and the LDA, with Bader's charges by critic2, 2 runs (2 to 12 atoms): 99 to 248 s each on 8 vCPUs (AMD EPYC).", "a crystal's one-shot HSE06 single point in VASP, after one in r²SCAN+rVV10, 3 runs (2 to 12 atoms): 41 to 248 s each on 8 vCPUs (AMD EPYC).", "a crystal's r²SCAN+rVV10 relaxation in VASP, with steps from PET-MAD (2 atoms): 77 s on 8 vCPUs (AMD EPYC).", "a crystal's single points in VASP, in r²SCAN+rVV10, r²SCAN, PBEsol and the LDA, with Bader's charges by critic2 (12 atoms): 176 s on 16 vCPUs (AMD EPYC).", "a search of the dopants' sites with the learned potential PET-MAD (74 atoms): 23 s on 8 vCPUs (Intel Xeon)."]}